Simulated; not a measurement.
{"formula": "PbAl2Sb2O7", "space_group": "R32", "property": "refractive index and optical absorption", "method": {"name": "r²SCAN by independent particles, moved to HSE06's gap, without excitons, local fields, phonons or spin–orbit coupling", "program": "dft", "known_error": "In our tests on 54 crystals with direct gaps over 1.2 eV, it missed the refractive index measured below the gap by 3% on average, while Abbe numbers were about a quarter too high, and absorption near the edge was often only half the measured."}, "notes": ["The onsets share the error of HSE06's gap. In our tests on 31 oxides and halides of Zn, Cd, Ga, In, Ge, Sn or Sb, HSE06's gap was nearly always narrower than the measured one, by 0.55 eV on average.", "Coordinates of k are in the reciprocal axes of the conventional cell.", "The remaining notes are on the crystal's structure and ground state.", "The gap in r²SCAN is typically 20 to 30% too narrow, by our tests.", "With spin–orbit coupling a gap in r²SCAN is usually too narrow, so it needn't be nearer the real one than the gap without."], "caution": "Some of these results are doubtful; see the notes after them.", "structure": {"cell": {"a": 5.39, "c": 23.319}, "sites": [["Pb", "3a", 0, 0, 0], ["Al", "6c", 0, 0, 0.4262], ["Sb", "6c", 0, 0, 0.2213], ["O", "3b", 0, 0, 0.5], ["O", "18f", -0.0004, 0.6092, 0.0674]], "relaxed_in": "r²SCAN", "starting_structure": "a calculated one, made by putting other elements into a structure from the Materials Project or the Crystallography Open Database and relaxing it with the learned potential PET-OMat"}, "values": {"refractive_index_at_long_wavelengths": 1.94, "electronic_permittivity": 3.78, "refractive_index_at_589_nm": 2.0, "refractive_index_at_589_nm_by_polarisation": {"across c": 2.03, "along c": 1.94}, "birefringence_at_long_wavelengths": 0.076, "birefringence_at_589_nm": 0.088, "abbe_number": 23, "onset_of_direct_absorption_at_1_per_μm_eV": 4.62, "onset_above_band_gap_eV": 0.81, "onset_of_direct_absorption_at_10_per_μm_eV": 4.62, "direct_absorption_at_589_nm_per_μm": 0, "efficiency_of_an_ideal_solar_cell_0.5_μm_thick_by_direct_absorption_percent": 0.0}, "ground_state": {"method": "r²SCAN", "program": "dft", "energy_above_hull_meV_per_atom": 48, "magnetic_order": "none"}, "notes_on_the_results": {"notes": ["Every transition is moved up by 0.73 eV, which makes the least direct gap 4.62 eV, as in HSE06. The band gap in HSE06 is 3.80 eV, and without phonons nothing is absorbed between the two.", "The transition across r²SCAN's least direct gap, at a point near k = (0.33, 0.31, 0.31), is allowed: its Kane energy 2|p|²/m is 1.31 eV, as a mean over polarisations (1.7 across c and 0.56 along c). Another strong transition lies only 0.04 eV higher, and isn't counted.", "Up to 12 eV, the mean ε₂, smoothed by 0.1 eV, has peaks of 3.9 at 5.4 eV, 4.1 at 5.8 eV and 4.5 at 6.6 eV.", "Spin–orbit coupling, which is left out, narrows the least direct gap by 0.42 eV, and may move the onsets by as much."]}, "run_times": {"this_property": ["HSE06 single point with band energies (12 atoms, 36 k-points, bands at 5 k-points): 19 s on 16 vCPUs (AMD EPYC).", "r²SCAN single point with independent-particle optics (12 atoms, 108 k-points, 87 bands, k·p interpolation between the k-points): 62 s on 4 vCPUs (Intel Xeon).", "r²SCAN single point with independent-particle optics (12 atoms, 108 k-points, 1 k-point for the optics, 23 empty bands): 28 s on 4 vCPUs (Intel Xeon).", "Together these used 11 vCPU-minutes."]}}